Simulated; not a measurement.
{"formula": "Zr2Co", "space_group": "Cmcm", "property": "relaxed structure and formation energy", "method": {"name": "r²SCAN", "program": "dft", "known_error": "On alloys and other crystals with few anions or none in our tests, it missed measured formation enthalpies by 0.05 eV per atom and volumes by 1.5% on average. Its competing phases and elements may have used any of our builds. Put on one zero, their energies agreed within 0.13 meV per atom in nine of ten, but about one magnetic run in fifty ended in another state."}, "notes": ["A learned potential took the relaxation's first steps, and DFT finished it. No distortion of lower symmetry was looked for, except any that an order of spins or orbitals brings, so the crystal may be unstable against one.", "The hull is built from a list of measured and predicted phases of these elements, in the same method. Most of those were relaxed by a learned potential and then loosely by DFT, which in a few left the potential's cell as it was.", "In our tests the cohesive energies of 22 transition metals missed by 0.4 eV per atom on average, and a compound carries its elements' errors in proportion.", "The states at the Fermi level are averaged over about 0.1 eV.", "A label such as Zr1 counts that element's sites, in the structure's order.", "The formation energy is relative to ω-Zr (lower in r²SCAN than its usual form) and ferromagnetic fcc Co (lower in r²SCAN than its usual form).", "r²SCAN puts the magnetic metals Cr, Fe and Co too low in energy beside many of their compounds, so one that has been made can seem unstable, most of all where that element is among its competing phases. In our tests, the formation energies of CoSb, Co₂P, Zr₂Co, HfCo₂, FeGe, FeSi and Cr₃Si lay about 0.1 to 0.2 eV per atom above measured ones, but those of Pt's alloys with Cr or Fe (CrPt₃, FePt, FePt₃ and Fe₃Pt) lay about as far below."], "structure": {"cell": {"a": 3.331, "b": 10.927, "c": 6.217}, "sites": [["Zr", "4a", 0, 0, 0], ["Zr", "4c", 0, 0.2875, 0.25], ["Co", "4c", 0, 0.6149, 0.25]], "relaxed_in": "r²SCAN", "before_relaxation": {"source": "a calculated one from the Alexandria database", "space_group": "Cmcm", "cell": {"a": 3.358, "b": 10.931, "c": 6.243}, "sites": [["Zr", "4a", 0, 0, 0], ["Zr", "4c", 0, 0.2894, 0.25], ["Co", "4c", 0, 0.6149, 0.25]]}}, "values": {"formation_energy_eV_per_atom": -0.146, "energy_above_hull_meV_per_atom": 66, "cohesive_energy_eV_per_atom": 5.51, "band_gap_eV": 0.0, "states_at_fermi_level_per_eV_per_atom": 0.83, "unenhanced_sommerfeld_coefficient_mJ_per_K2_per_mol_of_atoms": 1.96, "density_g_per_cm3": 7.08, "volume_Å3_per_atom": 18.86, "magnetic_order": "none", "dimensions_of_bonding": 3, "is_polar": false, "nearest_neighbours_Å": {"Zr–Co": 2.52}, "neighbours": {"Zr1": "4 Co at 2.60 Å and 10 Zr at 3.11 to 3.50 Å", "Zr2": "5 Co (2 at 2.52, 2 at 3.29 and 1 at 3.58 Å, the nearest two 83° apart) and 12 Zr at 3.25 to 3.62 Å", "Co": "8 Zr (2 at 2.52, 4 at 2.60 and 2 at 3.29 Å)"}, "shortest_distances_of_other_pairs_Å": {"Co–Co": 3.33}, "lowest_mixture_of_other_formulas": [{"formula": "ZrCo", "space_group": "Pm-3m", "share_of_atoms": 0.667, "formation_energy_eV_per_atom": -0.318, "structure_is_from": "the Materials Project"}, {"formula": "Zr", "share_of_atoms": 0.333}], "energy_above_that_mixture_meV_per_atom": 66}, "measured": ["Measured on Zr2Co (I4/mcm): Sommerfeld coefficient 9.33 mJ/(K² mol of atoms) (at a low temperature, by calorimetry).", "Measured on Zr2Co (I4/mcm): band gap 0 eV (a metal, no gap).", "Measured on CoZr2 (I4/mcm): formation enthalpy -79.19 kJ/mol, or -0.2736 eV/atom (298 K, direct synthesis calorimetry).", "Measured on Zr2Co (I4/mcm): formation enthalpy -79.3 kJ/mol (by direct synthesis calorimetry).", "Measured on CoZr2 (I4/mcm): formation enthalpy -79.19 kJ/mol (298 K, direct synthesis calorimetry).", "Measured on Zr2Co (I4/mcm): volume 18.62 Å³/atom (diffraction)."], "notes_on_the_results": {"notes": ["Another structure of this formula, a measured one (COD 1524514) in space group I4/mcm, lies 14 meV per atom below the crystal. That structure has a formation energy of −0.160 eV per atom and 18.4 Å³ per atom, and is listed with 6 atoms in its primitive cell. On its own mesh of k-points, that structure's gap is zero in r²SCAN.", "No lower state came from starting with parallel or opposed spins."]}, "run_times": {"relaxation_and_ground_state": ["The learned potential PET-OMat, first guess at the structure, which DFT may not use (6 atoms): 6 s on 4 vCPUs (AMD EPYC).", "r²SCAN single point, 10 runs: from 8 s (6 atoms, 288 k-points, light settings) to 51 s (12 atoms, 144 k-points, spin-polarised, light settings) on 4 vCPUs (Intel Xeon), summing to 4.4 min.", "r²SCAN single point, 2 runs (12 atoms, spin-polarised, light settings): 26 s (144 k-points) and 35 s (162 k-points) on 16 vCPUs (Intel Xeon).", "r²SCAN relaxation (6 atoms, 400 k-points, 6 steps): 8 s on 16 vCPUs (AMD EPYC).", "r²SCAN single point with band energies (6 atoms, 400 k-points, bands at 333 k-points): 12 s on 16 vCPUs (Intel Xeon).", "Together these used 40 vCPU-minutes."]}}